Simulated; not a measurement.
{"formula": "C15H10ClFO", "space_group": "P-1", "property": "refractive index and optical absorption", "method": {"name": "r²SCAN+rVV10 by independent particles, moved to HSE06's gap, without excitons, local fields, phonons or spin–orbit coupling", "program": "dft", "known_error": "In our tests on three crystals of molecules or rare-gas atoms the refractive index was 6 to 9% too high, partly because their relaxed cells are denser than the measured ones."}, "notes": ["Local fields, which are strong in a molecule or a molecular ion, would lower the index most along its bonds, and can halve the birefringence, though they hardly changed a carbonate's.", "The onsets rest on HSE06's gap, which is too narrow in such crystals, and leave out excitons, which lower a real edge and so take back much of that error, or reverse it. In our two tests, that gap lay 0.3 and 0.4 eV above the measured edge of absorption.", "Coordinates of k are in the reciprocal axes of the conventional cell.", "The remaining notes are on the crystal's structure and ground state.", "In a crystal of molecules, the gap in r²SCAN+rVV10 was typically 35 to 45% narrower than by G₀W₀ in our tests."], "structure": {"cell": {"a": 5.838, "b": 7.377, "c": 13.299, "alpha": 82.2, "beta": 85.01, "gamma": 82.29}, "sites": [["C", "2i", 0.0092, 0.0245, 0.1652], ["C", "2i", 0.0697, 0.0961, 0.6603], ["C", "2i", 0.132, 0.0647, 0.7606], ["C", "2i", 0.1327, 0.958, 0.3667], ["C", "2i", 0.1966, 0.5771, 0.7291], ["C", "2i", 0.2152, 0.0816, 0.1899], ["C", "2i", 0.2385, 0.4888, 0.8259], ["C", "2i", 0.2734, 0.046, 0.2915], ["C", "2i", 0.3324, 0.2388, 0.0177], ["C", "2i", 0.3572, 0.582, 0.2281], ["C", "2i", 0.3792, 0.5801, 0.6556], ["C", "2i", 0.371, 0.1726, 0.1151], ["C", "2i", 0.3971, 0.4981, 0.3256], ["C", "2i", 0.4624, 0.4085, 0.8481], ["C", "2i", 0.4809, 0.6853, 0.0495], ["H", "2i", 0.0419, 0.9491, 0.9123], ["H", "2i", 0.0261, 0.6428, 0.71], ["H", "2i", 0.0966, 0.4859, 0.8842], ["H", "2i", 0.1805, 0.9302, 0.4445], ["H", "2i", 0.1666, 0.2362, 0.9873], ["H", "2i", 0.1853, 0.6451, 0.2095], ["H", "2i", 0.2884, 0.1123, 0.7797], ["H", "2i", 0.2608, 0.4949, 0.3864], ["H", "2i", 0.4316, 0.0893, 0.3119], ["H", "2i", 0.4618, 0.8108, 0.8595], ["O", "2i", 0.2802, 0.7016, 0.0241], ["Cl", "2i", 0.2487, 0.2065, 0.5677], ["F", "2i", 0.3363, 0.6618, 0.5609]], "relaxed_in": "r²SCAN+rVV10", "starting_structure": "a measured one from the Crystallography Open Database"}, "values": {"refractive_index_at_long_wavelengths": 1.89, "electronic_permittivity": 3.66, "refractive_index_at_589_nm": 2.01, "refractive_index_at_589_nm_by_polarisation": {"at 23° from b": 1.59, "at 22° from a": 1.95, "at 38° from c": 2.48}, "birefringence_at_long_wavelengths": 0.674, "birefringence_at_589_nm": 0.897, "abbe_number": 8.5, "onset_of_direct_absorption_at_1_per_μm_eV": 3.09, "onset_above_band_gap_eV": 0.14, "onset_of_direct_absorption_at_10_per_μm_eV": 3.26, "direct_absorption_at_589_nm_per_μm": 0, "efficiency_of_an_ideal_solar_cell_0.5_μm_thick_by_direct_absorption_percent": 3.8}, "ground_state": {"method": "r²SCAN+rVV10", "program": "dft", "energy_above_hull_meV_per_atom": 231, "magnetic_order": "none"}, "notes_on_the_results": {"notes": ["Every transition is moved up by 0.68 eV, which makes the least direct gap 2.95 eV, as in HSE06. That is also its band gap.", "The transition across r²SCAN+rVV10's least direct gap, at the zone-boundary point k = (0.5, 0.5, 0), is forbidden or nearly so: its Kane energy 2|p|²/m is under 0.01 eV. The first transition at that point whose mean Kane energy is 1 eV or more lies 0.56 eV higher.", "Some polarisation reaches 1 per μm at 3.02 eV, and at 3.80 eV all of them do, a spread of 0.78 eV. The first polarisation lies at 49° from c and the last at 22° from b, 78° apart.", "Up to 10 eV, the mean ε₂, smoothed by 0.1 eV, has peaks of 8.0 at 3.6 eV, 1.4 at 4.2 eV, 4.3 at 5.9 eV and 1.4 at 7.0 eV.", "The mean indices, the absorption, its onsets and the efficiency are from n and k averaged over the three principal polarisations, whose permittivities are the eigenvalues of the complex tensor. The electronic permittivity is the mean of those eigenvalues in the static limit, and so needn't be the mean index squared.", "Sunlight (AM1.5G) offers 2.2 mA/cm² above the band gap of 2.95 eV, of which a film 500 nm thick on a mirror, with no reflection at its front, absorbs 1.6. With only the radiative loss of a perfect absorber with that gap, a film's efficiency would be 3.8%."]}, "run_times": {"this_property": ["HSE06 single point with band energies (56 atoms, 18 k-points, bands at 6 k-points): 52 s on 32 vCPUs (Intel Xeon).", "r²SCAN+rVV10 single point with independent-particle optics (56 atoms, 32 k-points, 226 bands, k·p interpolation between the k-points): 80 s on 16 vCPUs (Intel Xeon).", "r²SCAN+rVV10 single point with independent-particle optics (56 atoms, 32 k-points, 1 k-point for the optics, 73 empty bands): 37 s on 16 vCPUs (Intel Xeon).", "Together these used 59 vCPU-minutes."]}}